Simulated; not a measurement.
{"material": "amorphous Al₅₆Si₁₆Y₁₆B₁₂ oxide", "family": "silicate glasses and oxynitrides", "design": {"base": "Al", "second": "B", "second_percent": 12, "third": "Si", "third_percent": 16, "fourth": "Y", "fourth_percent": 16, "nitrogen": 0}, "nominal_atomic_percent": {"Al": 21.71, "B": 4.65, "O": 61.24, "Si": 6.2, "Y": 6.2}, "method": "The learned potential PET-MAD-S 1.6 cooled 6 melts of about 99 atoms (starting temperature 3500 to 3900 K) at 96 to 110 K/ps, with its pressure corrected to DFT's, to 45% of their starting temperature, and then to 300 K in a few ps. r²SCAN+rVV10 then relaxed each glass's atoms and volume at 0 K. Springs kept the hot anions from pairing. So fast a quench leaves more disorder than a real glass has, and the composition may really crystallise or unmix. VASP then calculated the cells in r²SCAN+rVV10 at one k-point, without spin. A cell counts as relaxed if no force is over 0.15 eV/Å. A learned potential proposes how the ions follow a strain or a field, and directions in which it slides are pinned. That can leave one cell's modulus a fifth too high. The moduli are Voigt's averages, an upper bound. Neighbours are counted within 1.32 times the cation's usual distance to its three nearest anions, and their means are over the cations. The mean bond length averages each kind of bond's median. The formation energy is from the elements' crystals and molecules, whose runs had their own cutoff and k-meshes, with no correction. The electrons' responses are plain r²SCAN's. The spectrum is of independent electrons on a finer mesh, with the empty bands raised by HSE06's shift. Tauc's line is fitted where α is 30,000 to 200,000 per cm, and no gap is given where it ends well below the cells' lowest transitions. The index is at 633 nm, from ε∞ in a finite field, with that spectrum's dispersion.", "check_against_measurements": {"summary": "Against measurements on dense films and bulk glasses of oxides and oxynitrides, this method's mean error, and its root-mean-square error in a change, were: density 1% low and 5% (45 cases); Young's modulus 18% low and 21% (29 cases); index 1% high and 3% (34 cases); dielectric constant κ 3% low and 37% (76 cases); Tauc gap 13% low and 23% (31 cases, and 1 with no value). Over amorphous materials of all sorts, they were 1% high and 2% for 50 bond lengths, and 1% high and 13% for 53 coordination numbers. No formation energy or thermal conductivity was compared.", "properties": {"density": {"bar": "met", "least_change_taken_as_resolved": "12%"}, "Young's modulus": {"bar": "missed, with an error in a change of 21% (23% among films), against a bar of 11% and 64% for predicting no change", "least_change_taken_as_resolved": "26%"}, "refractive index": {"bar": "missed, with an error in a change of 4.1% among films, against a bar of 3.5% and 19% for predicting no change", "least_change_taken_as_resolved": "7%"}, "dielectric constant κ": {"bar": "missed, with an error in a change of 37% (45% among films), against a bar of 15% and 90% for predicting no change", "least_change_taken_as_resolved": "45%"}, "Tauc gap": {"bar": "missed, with an error in a change of 23%, against a bar of 9% and 39% for predicting no change", "least_change_taken_as_resolved": "26%"}, "mean bond length": {"bar": "missed, with an error in a change of 2.7% among films, against a bar of 2% and 22% for predicting no change", "least_change_taken_as_resolved": "4%"}, "mean coordination number": {"bar": "missed, with an error in a change of 13% (15% among films), against a bar of 10% and 69% for predicting no change", "least_change_taken_as_resolved": "17%"}}}, "density_g_per_cm3": {"mean": 3.408, "standard_error": 0.031, "cells": 6}, "youngs_modulus_gpa": {"mean": 123.236, "standard_error": 6.029, "cells": 6}, "refractive_index": {"mean": 1.695, "standard_error": 0.008, "cells": 4}, "static_dielectric_constant": {"mean": 9.244, "standard_error": 0.182, "cells": 4}, "tauc_gap_ev": {"mean": 6.309, "standard_error": 0.058, "cells": 4}, "mean_coordination": {"mean": 4.693, "standard_error": 0.065, "cells": 6}, "mean_bond_length_angstrom": {"mean": 1.871, "standard_error": 0.007, "cells": 6}, "formation_energy_ev_per_atom": {"mean": -3.219, "standard_error": 0.007, "cells": 6}, "reuss_lower_bound_on_youngs_modulus_gpa": 112.198, "neighbours": {"Al": {"O": {"number": 4.558, "median_distance_angstrom": 1.802}}, "B": {"O": {"number": 3.357, "median_distance_angstrom": 1.408}}, "O": {"Al": {"number": 1.611, "median_distance_angstrom": 1.802}, "B": {"number": 0.258, "median_distance_angstrom": 1.408}, "Si": {"number": 0.408, "median_distance_angstrom": 1.629}, "Y": {"number": 0.693, "median_distance_angstrom": 2.345}}, "Si": {"O": {"number": 4.027, "median_distance_angstrom": 1.629}}, "Y": {"O": {"number": 6.838, "median_distance_angstrom": 2.345}}}, "spectrum": {"note": "Near and below the gap it includes the defect states that so fast a quench leaves.", "photon_energy_ev": [5.3, 5.8, 6.3, 6.8, 7.3, 7.8, 8.3, 8.8, 9.3], "epsilon_2": [0.0, 0.008, 0.033, 0.133, 0.323, 0.703, 1.138, 1.563, 2.023]}, "notes_on_the_results": {"remarks": ["HSE06's highest filled and lowest empty levels at Γ, which may be a defect's, lie 5.67, 5.79, 5.76, 5.85 eV apart in the cells. It puts the six levels on each side of the gap 1.20 eV further apart, on average, than r²SCAN does.", "Tauc's line is fitted to the cells' mean r²SCAN spectrum of independent electrons, raised by that much, where α is 30,000 to 200,000 cm⁻¹. α first reaches 10,000 cm⁻¹ at 6.60 eV and 100,000 cm⁻¹ at 7.60 eV.", "The cells' own indices are 1.686, 1.705, 1.709, 1.678, and those cells' mean density is 3.393 g/cm³."]}, "run_times": ["melt and quench on the learned potential PET-MAD-S 1.6 (with VASP's single points, to correct its pressure), 6 runs (98 to 103 atoms): 5,995 to 6,927 s each on 4 vCPUs (AMD EPYC).", "r²SCAN+rVV10 relaxation in VASP, 6 runs (98 to 103 atoms): 223 to 673 s each on 16 vCPUs (AMD EPYC).", "r²SCAN response to a field in VASP, 4 runs (98 atoms): 747 to 1,406 s each on 16 vCPUs (AMD EPYC).", "r²SCAN+rVV10 force constants in VASP, 4 runs (98 atoms): 347 to 778 s each on 16 vCPUs (AMD EPYC, Intel Xeon).", "r²SCAN+rVV10 elastic constants in VASP, 6 runs (98 to 103 atoms): 492 to 1,066 s each on 16 vCPUs (AMD EPYC, Intel Xeon).", "HSE06 levels in VASP, 4 runs (98 atoms): 121 to 234 s each on 16 vCPUs (AMD EPYC).", "r²SCAN optical spectrum in VASP, 4 runs (98 atoms): 351 to 839 s each on 16 vCPUs (AMD EPYC, Intel Xeon)."]}